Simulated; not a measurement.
{"formula": "MnCmO3", "space_group": "Pnma", "property": "refractive index and optical absorption", "method": {"name": "r²SCAN+U by independent particles, moved to HSE06's gap, without excitons, local fields, phonons or spin–orbit coupling", "program": "dft", "known_error": "We have no test on magnets, and in our tests on 54 other crystals with direct gaps over 1.2 eV, it missed the refractive index measured below the gap by 3% on average."}, "notes": ["HSE06 can hold up moments and open a false gap in a compound that is really a metal, as many with one d electron or a mixed valence are.", "The onsets share the error of HSE06's gap. We have no test on such magnets, and in our tests on four magnetic dioxides of actinides HSE06 missed the measured gap by 0.3 eV on average.", "The remaining notes are on the crystal's structure and ground state.", "Nearly all the compounds of Cm from which the hull is built are copies of like elements' compounds, so a missing competing phase is likelier than usual.", "In our tests on oxides, the gap in r²SCAN with a U missed measured ones by 0.5 eV on average, and was about as often too wide as too narrow.", "r²SCAN+U can choose the wrong magnetic order, or give one to a crystal that really has none."], "caution": "Some of these results are doubtful; see the notes after them.", "structure": {"cell": {"a": 5.888, "b": 7.538, "c": 5.391}, "sites": [["Mn", "4a", 0, 0, 0], ["Cm", "4c", 0.077, 0.25, 0.4837], ["O", "4c", 0.4735, 0.25, 0.5978], ["O", "8d", 0.1792, 0.5483, 0.7104]], "relaxed_in": "r²SCAN+U (U = 1.7 eV on Mn)", "starting_structure": "a guess, made by putting other elements into another crystal's structure, with its cell estimated from like compounds, by learned potentials and a fit to DFT's volumes"}, "values": {"refractive_index_at_long_wavelengths": 2.36, "electronic_permittivity": 5.59, "refractive_index_at_589_nm": 2.54, "refractive_index_at_589_nm_by_polarisation": {"along a": 2.54, "along b": 2.44, "along c": 2.64}, "birefringence_at_long_wavelengths": 0.112, "birefringence_at_589_nm": 0.199, "abbe_number": null, "onset_of_direct_absorption_at_1_per_μm_eV": 2.57, "onset_above_band_gap_eV": 0.83, "onset_of_direct_absorption_at_10_per_μm_eV": 2.9, "direct_absorption_at_589_nm_per_μm": 0.022, "efficiency_of_an_ideal_solar_cell_0.5_μm_thick_by_direct_absorption_percent": 7.5}, "ground_state": {"method": "r²SCAN+U", "program": "dft", "energy_above_hull_meV_per_atom": 0, "magnetic_order": "ferrimagnetic"}, "notes_on_the_results": {"notes": ["Every transition is moved up by 1.33 eV, which makes the least direct gap 1.75 eV, as in HSE06. That is also its band gap, to within 0.02 eV.", "The transition across r²SCAN+U's least direct gap, at Γ, is forbidden or nearly so: its Kane energy 2|p|²/m is under 0.01 eV. No transition at that point up to 3.0 eV higher has a mean Kane energy of 1 eV.", "Direct absorption that is under 1 per μm, but can still matter in a thick piece, begins at the least direct gap of 1.75 eV.", "Some polarisation reaches 1 per μm at 2.56 eV, and at 2.90 eV all of them do, a spread of 0.34 eV. By axis, it is first reached at 2.56 eV along a, 2.90 eV along b and 2.58 eV along c.", "Up to 9 eV, the mean ε₂, smoothed by 0.1 eV, has peaks of 4.4 at 3.4 eV, 3.9 at 5.7 eV and 5.0 at 7.8 eV.", "Light of 589 nm lies above the direct gap, so the index there is the real part of a complex one, which we haven't tested and which can change fast with the wavelength. The mean index rises by 0.2950 from 656 to 486 nm, for an Abbe number of 5.2, which doesn't count, since the crystal absorbs at or near those wavelengths.", "Sunlight (AM1.5G) offers 21.4 mA/cm² above the band gap of 1.74 eV, of which a film 500 nm thick on a mirror, with no reflection at its front, absorbs 5.8. With only the radiative loss of a perfect absorber with that gap, a film's efficiency would be 7.5%. That is as uncertain as the absorption near the edge.", "The shift exceeds the gap that it corrects, so the strength of the absorption near the edge is uncertain. Where that absorption is strong, the index is uncertain too, even at long wavelengths. In a magnet one shift for all transitions is crude, and those within an ion's own shell, which colour many such crystals, are missing. If p, d or f levels of Cm form a band edge, spin–orbit coupling mixes them, which can brighten a weak or forbidden transition, though not one that parity forbids, and can shrink the spread between polarisations. r²SCAN+U misplaces the f levels of Cm, so the transitions from or to them are unreliable.", "The remaining notes are on the crystal's structure and ground state.", "The crystal's relaxation began in space group P2_1/c with 20 atoms in the primitive cell, and ended within 0.03 Å of the higher symmetry of space group Pnma."]}, "run_times": {"this_property": ["HSE06 single point with band energies (20 atoms, 36 k-points, bands at 5 k-points, spin-polarised): 4.4 min on 16 vCPUs (Intel Xeon).", "r²SCAN+U single point with independent-particle optics, 2 runs (20 atoms, 160 k-points, spin-polarised): 63 s (1 k-point for the optics, 91 empty bands) and 18 min (123 empty bands, k·p interpolation between the k-points) on 16 vCPUs (Intel Xeon).", "Together these used 6.3 vCPU-hours."]}}